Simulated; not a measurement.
{"material": "amorphous SiO₂/largely crystalline HfO₂ with an oxide layer of Pa, at 3.6×10¹⁴ cations/cm²", "family": "thinner and thicker dipole layers between amorphous silica and largely crystalline hafnia", "design": {"dopant": "Pa", "codopant": null, "share": 50, "cations": 4}, "added_cations_1e14_per_cm2": {"Pa": 3.63}, "method": "Learned potentials made this structure. NEP89 quenched the two films, and PET-MAD relaxed them, and then, with every mass set to 25 u, melted the middle of the stack at 5000 K, held it at 3200 K for 4.5 ps, cooled it to 1400 K in 9 ps and then to 100 K, and relaxed it. r²SCAN at 500 eV (PAW, Γ point, dipole correction) then relaxed it for up to 12 steps, towards 0.12 eV/Å. Atoms tagged 0 stayed where the potentials put them, and those tagged 2 moved as one body. The undoped stacks' and crystalline oxides' values were calculated beforehand in the DFT code, with the same PAW files. A threshold shift is the vacuum step of a blank, which is the same stack with a layer of HfO₂, less this stack's. The blank's layer has as many cations as this one. What HSE06 adds to the blank is taken from a blank with eight. No cell was tested for whether bonds still join the silica to the hafnia.", "check_against_measurements": "At this dose the method failed its check. With La, Al and Y, mean shifts from the blank were 0.165 V off, where predicting no shift gives 0.166, though the three came out in the measured order. From the stack with no layer, which wasn't the check's zero, they were 0.05 V off. The measured values were interpolated or scaled from other doses, and the other elements and quantities are unchecked at this one. No measured shift was compared for Pa.", "limits": "There is no silicon channel, gate metal or fixed charge, and the layer was put at the interface by hand. The potentials have no explicit long-range electrostatics. PET-MAD's energies favour large dipoles more than r²SCAN's do, so it probably exaggerates differences between layers. The slab's free faces can set its gap. The melt's height is fixed by an assumed volume for each oxide, which the added thickness mostly repeats.", "note": "This is one small glass. Its step scatters from glass to glass by 0.6 to 1.2 V, depending on the layer, so only the mean of many is a prediction. A state's shares are as the DFT code divides it among the atoms, and another division would give other shares.", "zero_of_the_shifts": "The blank only adds HfO₂ to HfO₂, which should shift nothing, yet its vacuum step lies 0.21 ± 0.05 V from that of the stack with no layer, for an unknown cause. So the zero of these shifts is unsure by about that much, and those from the blank were mostly more negative than the measured ones.", "threshold_shift_of_all_cells_V": {"mean": -0.233, "standard_error": 0.067, "cells": 126, "mean_from_the_stack_with_no_layer": -0.027}, "r2SCAN": {"vacuum_step_hafnia_less_silica_eV": -1.8, "slab_gap_eV": 3.033, "highest_filled_state_shares": {"O": 0.92, "Si": 0.0, "Hf": 0.05, "Pa": 0.02}, "lowest_empty_state_shares": {"O": 0.11, "Si": 0.0, "Hf": 0.01, "Pa": 0.87}, "threshold_shift_V": -0.038, "largest_force_left_eV_per_angstrom": 0.221, "dopants": {"Pa": {"effective_coordination_number": 5.51, "oxygen_bond_angstrom": 2.185, "share_of_its_oxygens_on_Si": 0.33, "share_of_its_oxygens_on_Hf": 0.67}}, "Si_O_Si_bridges": 43, "oxygens_on_one_Si": 10, "O_O_bonds": 0}, "structure_from_the_learned_potentials": {"cell_angstrom": [10.5, 10.5, 28.0], "elements": "O Si Si O O Si Si O O Si O O O O O O Si Si O O O O O Si O O O O O Si O O Si Si Si O O O O O Si O Si O O Si O Si O O O O O O Si Si Si O Si O Si O O O O O Si Si Si O O O O O O O Hf O O Hf Hf O Hf O Hf O O Hf O O O Hf O O Hf O Hf O O Hf O O O O Hf O O O Hf Hf O O O Hf O Hf O Hf O O O Hf O Hf O Hf O O O Hf O O Hf O O Hf O Hf O O O Hf O O O O Pa O Pa O O O O Pa O Pa O O", "tags": "01110110100100100000110011110000010110001101001101000110001101001101100012212112121121211212222111121122221221122221211121122112121112212211212211111111111111", "positions_angstrom": [[3.617, 1.126, 7.232], [0.134, 7.454, 15.834], [7.839, 0.641, 11.602], [8.093, 0.946, 10.031], [2.63, 7.328, 5.405], [6.686, 6.029, 11.598], [1.506, 1.909, 10.702], [6.095, 4.151, 5.642], [6.389, 7.304, 12.608], [1.507, 3.139, 6.028], [9.418, 0.23, 5.859], [2.046, 8.232, 9.883], [2.141, 4.634, 5.789], [0.182, 6.115, 5.851], [6.01, 3.008, 10.076], [10.441, 2.784, 5.695], [6.279, 2.517, 5.832], [1.749, 6.162, 6.181], [7.219, 9.412, 6.71], [8.988, 1.961, 7.782], [1.851, 1.224, 12.145], [9.183, 7.454, 16.607], [2.459, 2.173, 5.131], [8.832, 9.543, 6.811], [6.634, 4.54, 12.206], [4.776, 8.513, 10.902], [10.16, 7.653, 10.645], [1.614, 6.238, 11.651], [9.32, 8.074, 6.415], [2.61, 7.685, 8.5], [4.846, 8.746, 6.172], [6.202, 2.205, 7.431], [6.778, 5.261, 6.632], [5.77, 8.796, 12.15], [9.443, 6.507, 6.787], [0.176, 1.394, 9.879], [7.021, 1.904, 12.208], [1.699, 2.822, 7.622], [9.465, 6.393, 8.418], [7.808, 2.2, 5.38], [0.749, 4.829, 11.657], [5.556, 6.087, 10.453], [3.26, 8.761, 5.948], [10.13, 4.989, 10.501], [5.09, 1.649, 5.115], [9.194, 1.832, 6.157], [2.761, 1.651, 9.707], [1.188, 7.763, 11.178], [9.324, 9.931, 8.31], [7.995, 6.369, 10.741], [3.969, 6.852, 8.814], [2.619, 8.9, 7.426], [6.53, 4.688, 8.132], [1.912, 0.749, 17.291], [6.008, 3.084, 11.715], [3.077, 2.262, 8.259], [6.088, 8.315, 7.078], [6.265, 6.781, 6.588], [9.42, 6.359, 10.027], [1.588, 3.5, 11.173], [3.602, 1.123, 5.601], [4.552, 2.882, 12.402], [8.343, 5.433, 6.288], [1.749, 6.509, 7.788], [6.969, 9.783, 11.755], [8.912, 3.204, 15.451], [5.746, 3.326, 8.509], [9.336, 0.935, 9.019], [5.112, 7.452, 9.74], [5.972, 8.356, 8.71], [3.092, 10.142, 5.098], [4.138, 3.494, 8.359], [1.158, 3.676, 16.915], [0.237, 7.872, 20.878], [0.286, 9.623, 22.833], [6.569, 7.78, 17.158], [1.652, 9.621, 21.358], [1.085, 8.026, 17.084], [3.047, 8.593, 15.585], [6.901, 2.614, 21.377], [10.456, 7.829, 18.849], [5.49, 0.869, 20.888], [8.285, 2.791, 17.292], [4.086, 9.674, 19.188], [9.492, 4.365, 22.469], [9.639, 1.158, 17.073], [8.345, 9.619, 22.899], [0.3, 4.237, 18.745], [0.119, 8.421, 14.597], [8.012, 4.364, 21.09], [8.894, 6.65, 19.147], [6.901, 6.115, 21.376], [3.088, 9.619, 22.893], [8.346, 6.118, 22.898], [1.652, 2.62, 21.356], [6.712, 9.593, 19.224], [5.387, 8.051, 18.818], [9.34, 0.177, 14.855], [1.02, 2.094, 14.443], [6.904, 9.616, 21.372], [1.388, 9.542, 19.221], [3.756, 4.536, 17.476], [5.531, 2.614, 22.849], [5.485, 4.364, 20.89], [1.651, 6.121, 21.358], [2.767, 7.872, 21.074], [4.683, 6.447, 15.201], [8.015, 7.866, 21.085], [9.491, 7.867, 22.468], [5.368, 4.093, 18.711], [6.22, 6.073, 19.145], [5.486, 7.86, 20.89], [8.345, 2.614, 22.902], [9.493, 0.868, 22.467], [5.532, 6.113, 22.849], [2.798, 9.392, 17.601], [0.235, 4.37, 20.877], [2.945, 2.533, 13.555], [7.085, 9.356, 15.053], [2.695, 4.159, 14.831], [0.288, 2.62, 22.834], [2.855, 2.51, 16.776], [6.61, 2.57, 19.26], [4.234, 4.368, 22.471], [5.53, 9.617, 22.84], [0.187, 3.838, 14.994], [1.18, 6.087, 19.148], [2.769, 0.869, 21.072], [9.479, 2.638, 18.976], [4.234, 7.868, 22.471], [4.287, 2.266, 18.202], [4.848, 9.404, 13.309], [0.291, 0.933, 18.705], [2.765, 4.373, 21.075], [0.287, 6.118, 22.835], [5.547, 0.717, 18.666], [0.24, 0.874, 20.877], [4.235, 0.867, 22.469], [1.519, 2.598, 19.244], [4.76, 10.079, 16.951], [8.018, 0.867, 21.082], [7.795, 6.138, 17.637], [3.088, 2.62, 22.885], [3.088, 6.122, 22.89], [9.273, 4.711, 17.501], [9.46, 9.604, 18.495], [5.123, 8.69, 15.286], [1.291, 8.933, 12.265], [8.372, 9.917, 16.607], [0.172, 4.542, 13.123], [9.304, 0.391, 12.246], [0.711, 5.971, 15.538], [3.738, 7.423, 17.8], [0.356, 10.365, 13.562], [3.641, 1.681, 15.142], [2.998, 6.015, 16.14], [6.731, 4.331, 17.28], [7.011, 1.079, 17.172]]}, "structure_after_r2SCAN": {"cell_angstrom": [10.5, 10.5, 28.0], "elements": "O Si Si O O Si Si O O Si O O O O O O Si Si O O O O O Si O O O O O Si O O Si Si Si O O O O O Si O Si O O Si O Si O O O O O O Si Si Si O Si O Si O O O O O Si Si Si O O O O O O O Hf O O Hf Hf O Hf O Hf O O Hf O O O Hf O O Hf O Hf O O Hf O O O O Hf O O O Hf Hf O O O Hf O Hf O Hf O O O Hf O Hf O Hf O O O Hf O O Hf O O Hf O Hf O O O Hf O O O O Pa O Pa O O O O Pa O Pa O O", "tags": "01110110100100100000110011110000010110001101001101000110001101001101100012212112121121211212222111121122221221122221211121122112121112212211212211111111111111", "positions_angstrom": [[3.617, 1.126, 7.232], [0.512, 6.972, 15.757], [7.924, 0.571, 11.548], [8.082, 0.923, 9.985], [2.63, 7.328, 5.405], [6.7, 5.869, 11.538], [1.54, 1.766, 10.662], [6.095, 4.151, 5.642], [6.458, 7.14, 12.579], [1.507, 3.139, 6.028], [9.418, 0.23, 5.859], [2.039, 8.118, 9.946], [2.141, 4.634, 5.789], [0.182, 6.115, 5.851], [6.055, 2.946, 10.05], [10.441, 2.784, 5.695], [6.279, 2.517, 5.832], [1.749, 6.162, 6.181], [7.219, 9.412, 6.71], [8.988, 1.961, 7.782], [1.866, 0.962, 12.053], [9.634, 6.736, 16.651], [2.459, 2.173, 5.131], [8.832, 9.543, 6.811], [6.579, 4.413, 12.203], [4.866, 8.47, 10.956], [10.162, 7.47, 10.696], [1.602, 6.05, 11.718], [9.32, 8.074, 6.415], [2.61, 7.685, 8.5], [4.846, 8.746, 6.172], [6.202, 2.205, 7.431], [6.778, 5.261, 6.632], [5.918, 8.697, 12.166], [9.443, 6.507, 6.787], [0.204, 1.336, 9.822], [7.113, 1.806, 12.201], [1.699, 2.822, 7.622], [9.465, 6.393, 8.418], [7.808, 2.2, 5.38], [0.76, 4.621, 11.647], [5.572, 6.044, 10.412], [3.26, 8.761, 5.948], [10.221, 4.826, 10.413], [5.09, 1.649, 5.115], [9.194, 1.832, 6.157], [2.802, 1.563, 9.674], [1.184, 7.576, 11.228], [9.324, 9.931, 8.31], [8.035, 6.119, 10.716], [3.969, 6.852, 8.814], [2.619, 8.9, 7.426], [6.53, 4.688, 8.132], [2.309, -0.093, 17.161], [6.064, 2.936, 11.677], [3.077, 2.262, 8.259], [6.088, 8.315, 7.078], [6.265, 6.781, 6.588], [9.459, 6.193, 10.005], [1.654, 3.328, 11.183], [3.602, 1.123, 5.601], [4.628, 2.596, 12.32], [8.343, 5.433, 6.288], [1.749, 6.509, 7.788], [7.135, 9.66, 11.751], [9.195, 2.424, 15.101], [5.746, 3.326, 8.509], [9.343, 0.925, 8.992], [5.131, 7.433, 9.736], [5.972, 8.356, 8.71], [3.092, 10.142, 5.098], [4.138, 3.494, 8.359], [1.717, 3.329, 16.703], [0.652, 7.024, 20.663], [0.701, 8.775, 22.618], [6.969, 6.822, 16.979], [2.066, 8.774, 21.143], [1.571, 7.196, 17.001], [3.472, 7.61, 15.453], [7.315, 1.767, 21.162], [10.844, 7.011, 18.674], [5.904, 0.022, 20.673], [8.668, 1.943, 16.916], [4.53, 8.869, 19.006], [9.907, 3.518, 22.254], [10.106, 0.287, 16.723], [8.759, 8.771, 22.683], [0.593, 3.579, 18.51], [0.234, 8.368, 15.039], [8.427, 3.517, 20.875], [9.512, 5.456, 18.966], [7.315, 5.268, 21.161], [3.502, 8.772, 22.678], [8.761, 5.271, 22.683], [2.066, 1.773, 21.141], [7.15, 8.746, 19.01], [5.812, 7.199, 18.615], [9.076, -0.306, 14.492], [1.189, 1.699, 14.38], [7.318, 8.769, 21.157], [1.814, 8.7, 19.04], [4.237, 3.731, 17.32], [5.945, 1.767, 22.634], [5.9, 3.516, 20.675], [2.065, 5.274, 21.143], [3.181, 7.024, 20.859], [5.025, 5.574, 15.102], [8.43, 7.019, 20.87], [9.905, 7.02, 22.253], [5.826, 3.249, 18.538], [6.738, 5.228, 18.991], [5.901, 7.013, 20.675], [8.76, 1.767, 22.687], [9.907, 0.02, 22.252], [5.946, 5.265, 22.634], [3.25, 8.559, 17.452], [0.65, 3.522, 20.662], [3.106, 2.202, 13.512], [7.542, 8.214, 14.899], [2.756, 3.966, 14.327], [0.702, 1.773, 22.619], [3.145, 1.815, 17.009], [7.054, 1.711, 19.056], [4.648, 3.521, 22.256], [5.945, 8.769, 22.624], [0.334, 3.494, 14.902], [1.667, 5.295, 18.964], [3.184, 0.021, 20.857], [9.875, 1.888, 18.579], [4.649, 7.02, 22.256], [4.708, 1.435, 18.195], [5.155, 9.144, 13.497], [0.647, 0.061, 18.46], [3.18, 3.526, 20.859], [0.701, 5.271, 22.62], [6.002, -0.131, 18.465], [0.655, 0.027, 20.661], [4.65, 0.02, 22.254], [1.897, 1.876, 18.909], [5.242, 9.132, 16.748], [8.432, 0.02, 20.867], [8.237, 5.28, 17.459], [3.503, 1.772, 22.67], [3.503, 5.274, 22.675], [9.798, 3.972, 16.907], [9.897, 8.826, 18.327], [5.549, 7.718, 15.08], [1.203, 8.674, 12.41], [8.794, 9.106, 16.299], [0.068, 4.195, 13.038], [9.45, 0.404, 12.085], [0.995, 5.605, 15.135], [4.132, 6.584, 17.712], [0.332, 10.307, 13.51], [3.808, 1.492, 15.182], [3.272, 5.24, 16.026], [7.227, 3.496, 17.114], [7.445, 0.254, 16.932]]}, "run_times": ["melt and quench of 2 cells with the learned potential PET-MAD, 64 runs (158 atoms): 2,570 to 5,644 s each on 4 vCPUs (AMD EPYC, Intel Xeon).", "r²SCAN relaxation, 128 runs (158 atoms): 248 to 4,506 s each on 16 vCPUs (AMD EPYC, Intel Xeon).", "HSE06 single point, 4 runs (158 atoms): 393 to 903 s each on 16 vCPUs (AMD EPYC, Intel Xeon)."]}